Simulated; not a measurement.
{"formula": "CaWO4", "space_group": "I4_1/a", "property": "point defect", "of": {"defect": "W on Ca's site"}, "method": {"name": "r²SCAN supercell at one k-point, searched from several starting structures in PBEsol, corrected for its size, and set against HSE06's band edges", "program": "VASP 6.6.1, with our DFT code for the band edges and the permittivity, and pydefect 0.10.1 for the correction", "known_error": "This sort of defect wasn't checked systematically, but donors' levels deeper than 0.1 eV were 0.4 eV from measured ones on average, and anion vacancies' 0.6 eV; formation energies were 0.5 eV off for Schottky and Frenkel pairs, nearly all in halides, and a like calculation of neutral oxygen vacancies was 0.8 eV off."}, "notes": ["Charges from +4 to −4 were calculated, in a supercell of 60 atoms whose images lie 10.0 Å apart. There, at one mean-value k-point, away from Γ, VASP relaxed 40 defect structures with PBEsol, and then, with r²SCAN, the best at each charge that the defect held. A relaxation stops, often at its first step in the second functional, once it is predicted to gain under 4 meV more in the first or 8 meV in the second, and that gain is counted. One that runs out of steps may have up to 50 meV left. The size correction (after Kumagai and Oba) uses a static permittivity of 9.3 to 10.9 by axis.", "Where W has a partly filled d or f shell, its levels are less sure, since r²SCAN misplaces such a shell.", "The remaining notes are on the crystal's structure and ground state.", "In a wide-gap oxide of Ti, V, Nb, Ta, Mo or W, the gap in r²SCAN is typically 0 to 15% below the measured edge of absorption, by our tests."], "caution": "Some of these results are doubtful; see the notes after them.", "values": {"host_band_gap_eV": 5.68, "growth_for_these_energies": {"favours_the_defect": "most", "chemical_potentials_from_elements_at_0_K_eV": {"W": 0.0, "Ca": -4.64}, "in_equilibrium_with": ["solid WO₂ from the Materials Project"]}, "opposite_growth": {"chemical_potentials_from_elements_at_0_K_eV": {"W": -7.29, "Ca": -5.57}, "in_equilibrium_with": ["O₂ gas at 1000 K and 1 bar", "solid Ca₃WO₆ from the Materials Project"], "adds_to_formation_energy_eV": 6.36}, "unpaired_electrons": {"+4": 0, "+3": 1, "+2": 2, "+1": 1, "0": 0, "-1": 1, "-2": 0, "-3": 1}}, "structure": {"origin_choice": 2, "cell": {"a": 5.243, "c": 11.341}, "sites": [["Ca", "4a", 0, 0.25, 0.125], ["W", "4b", 0, 0.25, 0.625], ["O", "16f", 0.1535, 0.0087, 0.711]], "relaxed_in": "r²SCAN", "starting_structure": "a calculated one from the Materials Project"}, "ground_state": {"method": "r²SCAN", "program": "our DFT code", "energy_above_hull_meV_per_atom": 0, "magnetic_order": "none"}, "notes_on_the_results": {"notes": ["Aligned by the mean electrostatic potential, HSE06's valence-band top lies 0.70 eV below r²SCAN's, and its conduction-band bottom 0.45 eV above r²SCAN's, whose gap is 4.53 eV with the supercell's settings. These values leave out spin–orbit coupling, which narrows the ground state's gap by 0.04 eV. Unless it is said below, a deep level stays put while those edges move, so its depth changes by that edge's shift.", "At a charge of +4, it has 8 O at 1.97 to 2.19 Å, where Ca had 8 O at 2.44 to 2.47 Å. At a charge of +3, with one unpaired electron and 86% of the atoms' spin on one W, it has 8 O at 2.12 Å, where Ca had 8 O at 2.44 to 2.47 Å. At a charge of +2, with two unpaired electrons and 84% of the atoms' spin on one W, it has 8 O at 2.16 to 2.21 Å, where Ca had 8 O at 2.44 to 2.47 Å. At a charge of +1, with one unpaired electron and 75% of the atoms' spin on one W, it has 8 O at 2.19 to 2.27 Å, where Ca had 8 O at 2.44 to 2.47 Å. At a charge of −1, with one unpaired electron and 80% of the atoms' spin on one W, it has 4 O at 1.92 to 2.16 Å, where Ca had 8 O at 2.44 to 2.47 Å, and lies 1.3 Å off the site.", "At a charge of −4 it or the atoms near it can rearrange, but the best such structure that was found misses being stable by 0.06 eV where it comes nearest: it has 4 O at 2.05 to 2.19 Å, where Ca had 8 O at 2.44 to 2.47 Å, and lies 1.5 Å off the site.", "At a charge of +3 the defect can capture an electron from the conduction-band bottom, which frees 2.89 eV. The atoms then move, by 1.8 amu^½ Å in mass-weighted distance, and give 0.70 eV to phonons, so the emission peaks at 2.20 eV. Of that relaxation, 0.29 eV is the correction for the cell's size, mostly for the ions' polarisation beyond it. The motion and its forces are only those within the cell. By the forces that set off that motion, the phonons' mean energy is 64 meV, and so the Huang–Rhys factor is 11. That makes the band 0.50 eV wide at half its height in the cold, and 0.54 eV at 300 K. The two states' parabolas cross 1.7 eV up, which is the classical barrier to capture without light. Any error in HSE06's gap passes into these energies. Stiff modes rule the phonons' mean energy, so the Huang–Rhys factor is a lower bound. The electron is taken from its band's edge, though by this method it first traps itself in this crystal, by 0.81 eV, which would lower the zero-phonon line by as much. In our tests in GaN, this method's emission peaks were 0.15 to 0.9 eV too low.", "The closed shell at a charge of 0 came out unstable beside a stable open one, from whose structure it wasn't started. So a lower form or spin of it may have been missed, and its energy and levels aren't settled. The closed shell at a charge of −2 came out unstable beside a stable open one, from whose structure it wasn't started. So a lower form or spin of it may have been missed, and its energy and levels aren't settled.", "These numbers aren't settled, and are only for information. The charges that came out stable are +4, +3, +2, +1, −1 and −3. With the Fermi level at the valence-band top, the formation energy came out at 4.63 eV at a charge of 0 and 13.72 eV at −2. Counted from the valence-band top, the runs put the level (+1/−1) at 4.21 eV and the level (−1/−3) at 4.91 eV.", "O₂ is taken as no richer than at 1000 K and 1 bar, and all else is at 0 K. With the Fermi level less than 2.20 eV above the valence-band top its energy is below zero, so it would form until it had pushed the Fermi level back.", "The size correction reaches 2.6 eV, so the energy at a charge of +4 and −4 is less sure. Its structure at a charge of 0, −2 and −3 isn't described here, and may differ by bonds that are broken or made. Each charge's spin was chosen in PBEsol, at a k-point that splits degenerate levels, so a higher one may be the true one. Places off the site weren't searched at a charge of +4, and so small an ion may lie lower at one. Only the nearest neighbours are listed, so longer bonds may be left out. In such a compound of W, HSE06's gap may be too wide as well as too narrow, and the levels' depths err with it. The edges' error also passes into the formation energies of charged states, and of those with a shallow or localised carrier.", "The remaining notes are on the crystal's structure and ground state.", "The crystal's relaxation began in space group C2/c with 12 atoms in the primitive cell, and ended within 0.03 Å of the higher symmetry of space group I4_1/a.", "An estimate puts this formula's other structure higher. It rests on a stored DFT result in our DFT code's r²SCAN+rVV10, shifted by a fit to the scale of our DFT code's r²SCAN. Only the shift depends on a structure that a learned potential relaxed."]}, "run_times": {"this_property": ["Our DFT code, r²SCAN single point, 2 runs (12 atoms): 8 s (60 k-points) and 14 s (245 k-points) on 4 vCPUs (AMD EPYC).", "Our DFT code, HSE06 single point with band energies (12 atoms, 32 k-points, bands at 2 k-points): 32 s on 16 vCPUs (AMD EPYC).", "Our DFT code, r²SCAN single point with band energies (12 atoms, 128 k-points, bands at 4 k-points): 10 s on 4 vCPUs (AMD EPYC).", "Our DFT code, r²SCAN DFPT Γ-point phonons, permittivity and Born charges with their ground state (12 atoms, 60 k-points, 60-point k-mesh for the density and further k-points of its own for the field's response): 18 s on 16 vCPUs (AMD EPYC).", "pydefect, finite-size charge corrections, 43 runs: 2 to 3 s each on 4 vCPUs (AMD EPYC), summing to 98 s.", "Its runs, timed or not, include those on the perfect crystal, and any on an element, but not those behind its hull of competing phases."]}}